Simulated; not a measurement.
{"formula": "MgNi2O3", "space_group": "P-3m1", "property": "band gap", "method": {"name": "HSE06, without phonons or spin–orbit coupling", "program": "dft", "known_error": "In our tests on 44 magnetic insulators of 3d metals, HSE06 missed the measured gap, mostly an edge of absorption, by 0.7 eV on average, and was usually too wide."}, "notes": ["Excitations within a partly filled d shell can absorb light far below this gap.", "The remaining notes are on the crystal's structure and ground state.", "r²SCAN+U can choose the wrong magnetic order, or give one to a crystal that really has none."], "caution": "The crystal's structure or ground state is in some doubt; see the notes after the results.", "values": {"band_gap_eV": 5.01, "gap_type": "indirect", "valence_top_at": "A", "conduction_bottom_at": "Γ", "least_direct_gap_eV": 5.13, "least_direct_gap_at": "Γ", "sizes_of_the_largest_moments_within_atomic_spheres_μB": {"Ni": 1.69, "O": 0.12}}, "structure": {"cell": {"a": 2.971, "c": 7.21}, "sites": [["Mg", "1a", 0, 0, 0], ["Ni", "2d", "1/3", "2/3", 0.3329], ["O", "1b", 0, 0, 0.5], ["O", "2d", "1/3", "2/3", 0.8353]], "relaxed_in": "r²SCAN+U (U = 2.4 eV on Ni)", "starting_structure": "a calculated one from the Open Quantum Materials Database"}, "ground_state": {"method": "r²SCAN+U", "program": "dft", "energy_above_hull_meV_per_atom": 11, "band_gap_eV": 3.85, "magnetic_order": "antiferromagnetic"}, "notes_on_the_results": {"notes": ["The remaining notes are on the crystal's structure and ground state.", "Another structure of this formula, one from OQMD in space group Immm, lies 8 meV per atom below the crystal."]}, "run_times": {"this_property": ["HSE06 single point with band energies (6 atoms, 147 k-points, bands at 7 k-points, spin-polarised): 23 s on 16 vCPUs (AMD EPYC)."]}}